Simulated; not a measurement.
{"material": "amorphous Ba₂Y₂O₅ on InP", "family": "amorphous insulators on silicon, germanium and other cubic channels", "design": {"channel": "InP", "host": "Y", "guest": "Ba", "share": 0.5, "nitrogen": 0}, "what": "one cell of amorphous Ba₂Y₂O₅", "formula": "Ba20Y20O50", "method": "Quenched from the melt with the learned potential PET-MAD, which also gave the vibrations, and relaxed with its cell in r²SCAN (our DFT code). The gap with vibrations is from one snapshot, so its difference from the gap at rest is noisy. A gap is at Γ. It passes over one filled level for every 20 anions, and up to as many empty ones that are spread over fewer than ten atoms. The optical permittivity is from r²SCAN in VASP.", "check_against_measurements": {"summary": "This method failed its check, against internal photoemission from one group on 12 channels and photoemission from seven groups on silicon. Between channels, a change in the insulator's conduction edge over the channel's valence edge was 0.68 eV off (root mean square), where 0.5 was allowed and predicting no change gives 0.70. A change of insulator was 0.69 eV off for electrons, against 0.64, and 0.87 for holes, against 0.92. Without silica, both were about twice as far off as predicting no change. Against internal photoemission, the conduction edges of insulators other than silica lay 0.5 eV too low on silicon, on average, and 0.5 eV too high on germanium. Barriers for holes were 0.7 eV too high on average, and Al₂O₃'s and HfO₂'s on silicon 0.9 to 2.3 eV too high. Nine of the alloy channels weren't compared, SiGe among them. The channel's gap, which the barrier for electrons subtracts, is unchecked, as are the density, the permittivity and the bonds.", "properties": {}}, "caveats": ["By our own rule, a cell is partly crystallised if its cations' strongest Bragg peak is over half a perfect crystal's. Glassy ones have 0.15 to 0.4 of it, and some lie between.", "The hybrid's gaps of these glasses can miss those of real films by about 2 eV either way. Silica's is 9.9 eV against a measured 8.9 (Afanas'ev and Stesmans, 2000)."], "quench_ps": 13.8, "partly_crystallised": false, "density_g_cm3": 4.96, "optical_permittivity_zz": 3.568, "gap_ev": {"r2scan": 2.808, "hse06": 3.702, "dielectric_dependent_pbe0": 4.675, "dielectric_dependent_pbe0_with_vibrations": 4.324}, "cations": {"Ba": {"anions_around": 5.1, "median_bond_angstrom": 2.653}, "Y": {"anions_around": 5.35, "median_bond_angstrom": 2.252}}, "largest_force_left_ev_angstrom": 0.031, "structure_from_learned_potential": {"lattice_angstrom": [[12.201, 0.0, 0.0], [0.0, 12.201, 0.0], [0.0, 0.0, 12.201]], "sites_fractional": [["Ba", 0.7755, 0.6726, 0.5207], ["O", 0.0501, 0.9572, 0.6959], ["O", 0.3901, 0.9455, 0.6549], ["Ba", 0.439, 0.1472, 0.6637], ["Y", 0.7736, 0.9012, 0.3675], ["O", 0.9666, 0.3513, 0.9626], ["Ba", 0.8065, 0.9924, 0.6569], ["O", 0.5529, 0.4418, 0.4863], ["O", 0.494, 0.4343, 0.252], ["O", 0.1051, 0.4761, 0.7294], ["Y", 0.2468, 0.7679, 0.0726], ["Ba", 0.9836, 0.4482, 0.5152], ["Y", 0.5041, 0.7974, 0.3473], ["O", 0.6094, 0.4945, 0.9371], ["Y", 0.3975, 0.3978, 0.3933], ["Y", 0.5414, 0.8499, 0.6309], ["O", 0.7956, 0.4772, 0.4495], ["Y", 0.7514, 0.7403, 0.1401], ["Ba", 0.0523, 0.9964, 0.3621], ["O", 0.6594, 0.1495, 0.6217], ["O", 0.1322, 0.774, 0.932], ["Ba", 0.5476, 0.2855, 0.1213], ["O", 0.0402, 0.6407, 0.4945], ["O", 0.5283, 0.0352, 0.0406], ["O", 0.4733, 0.1469, 0.2443], ["O", 0.8412, 0.6626, 0.0065], ["O", 0.7681, 0.1655, 0.0652], ["Ba", 0.5797, 0.1057, 0.4184], ["Y", 0.6803, 0.0097, 0.125], ["Y", 0.2206, 0.6714, 0.5117], ["Y", 0.0675, 0.1243, 0.7437], ["Y", 0.6534, 0.4928, 0.3299], ["O", 0.1901, 0.7477, 0.6648], ["O", 0.4128, 0.9644, 0.3693], ["Ba", 0.1916, 0.4096, 0.1313], ["O", 0.7364, 0.8844, 0.0226], ["O", 0.5911, 0.6515, 0.4074], ["Ba", 0.2344, 0.9074, 0.8071], ["Ba", 0.9375, 0.8241, 0.9103], ["Y", 0.306, 0.1635, 0.3453], ["O", 0.3724, 0.7094, 0.9513], ["O", 0.1063, 0.8698, 0.1751], ["O", 0.993, 0.1413, 0.1572], ["Ba", 0.2264, 0.6121, 0.8262], ["O", 0.2074, 0.0727, 0.4617], ["O", 0.3142, 0.5207, 0.4944], ["O", 0.5967, 0.6825, 0.6614], ["O", 0.6382, 0.8748, 0.2399], ["Y", 0.97, 0.3844, 0.7831], ["Y", 0.4021, 0.9875, 0.1719], ["Y", 0.2983, 0.9242, 0.5004], ["O", 0.1573, 0.8292, 0.4396], ["O", 0.2433, 0.1719, 0.7578], ["O", 0.5002, 0.2466, 0.8454], ["O", 0.3982, 0.7543, 0.5047], ["O", 0.4081, 0.4908, 0.7152], ["Ba", 0.698, 0.3529, 0.6027], ["Y", 0.4712, 0.4204, 0.8635], ["Ba", 0.2381, 0.3535, 0.6359], ["Ba", 0.048, 0.7016, 0.2771], ["Y", 0.4795, 0.5844, 0.5652], ["O", 0.6664, 0.5926, 0.1754], ["O", 0.8495, 0.7665, 0.2842], ["O", 0.2054, 0.6091, 0.1529], ["O", 0.8793, 0.766, 0.7059], ["O", 0.3579, 0.3885, 0.9989], ["O", 0.8329, 0.4675, 0.7158], ["O", 0.6392, 0.8904, 0.4859], ["O", 0.7678, 0.0671, 0.2951], ["Ba", 0.5231, 0.8503, 0.9348], ["Ba", 0.7374, 0.6281, 0.8098], ["Ba", 0.6661, 0.1228, 0.8516], ["Y", 0.0198, 0.8048, 0.603], ["O", 0.2497, 0.3294, 0.3141], ["O", 0.2933, 0.9513, 0.0216], ["O", 0.9056, 0.9029, 0.489], ["O", 0.4093, 0.7998, 0.1886], ["O", 0.4117, 0.2372, 0.4762], ["O", 0.0891, 0.0907, 0.9296], ["Ba", 0.3221, 0.1761, 0.9469], ["Ba", 0.4613, 0.5874, 0.1075], ["O", 0.0258, 0.273, 0.6511], ["Ba", 0.7859, 0.4657, 0.0468], ["Y", 0.1325, 0.0199, 0.0917], ["Y", 0.8377, 0.2082, 0.2233], ["Y", 0.9387, 0.1806, 0.9805], ["O", 0.2525, 0.0939, 0.1899], ["O", 0.6223, 0.9302, 0.7652], ["O", 0.8869, 0.146, 0.8139], ["O", 0.7353, 0.3492, 0.2296]]}, "structure_after_r2scan": {"lattice_angstrom": [[11.86, 0.114, 0.094], [0.114, 12.198, 0.808], [0.094, 0.808, 12.378]], "sites_fractional": [["Ba", 0.8358, 0.6212, 0.5131], ["O", 0.0197, 0.9824, 0.7246], ["O", 0.3917, 0.9409, 0.632], ["Ba", 0.4402, 0.1413, 0.6495], ["Y", 0.7567, 0.8865, 0.3911], ["O", 0.9969, 0.3954, 0.9469], ["Ba", 0.7783, 0.9663, 0.6791], ["O", 0.5337, 0.4085, 0.4869], ["O", 0.4823, 0.4173, 0.2519], ["O", 0.1191, 0.5252, 0.7008], ["Y", 0.2539, 0.7852, 0.0719], ["Ba", 0.025, 0.3761, 0.4489], ["Y", 0.4897, 0.793, 0.3462], ["O", 0.6221, 0.4887, 0.9455], ["Y", 0.3729, 0.3835, 0.3903], ["Y", 0.5195, 0.8048, 0.6314], ["O", 0.7964, 0.4432, 0.4371], ["Y", 0.7548, 0.7447, 0.1755], ["Ba", 0.0205, 0.9461, 0.3498], ["O", 0.6564, 0.1376, 0.6609], ["O", 0.1398, 0.7937, 0.9359], ["Ba", 0.5579, 0.3045, 0.1124], ["O", 0.0422, 0.5696, 0.4577], ["O", 0.5412, 0.0586, 0.0065], ["O", 0.5429, 0.1111, 0.212], ["O", 0.8969, 0.6719, 0.0967], ["O", 0.7785, 0.1803, 0.0673], ["Ba", 0.5579, 0.0861, 0.407], ["Y", 0.6811, 0.0214, 0.1304], ["Y", 0.1798, 0.63, 0.5484], ["Y", 0.06, 0.1459, 0.755], ["Y", 0.6455, 0.4749, 0.3294], ["O", 0.1945, 0.7788, 0.6697], ["O", 0.3808, 0.9684, 0.3524], ["Ba", 0.1915, 0.407, 0.1155], ["O", 0.7419, 0.8865, 0.041], ["O", 0.5656, 0.6306, 0.3835], ["Ba", 0.2499, 0.925, 0.806], ["Ba", 0.9405, 0.8314, 0.9384], ["Y", 0.2625, 0.1469, 0.3463], ["O", 0.379, 0.7354, 0.9455], ["O", 0.1112, 0.8765, 0.1699], ["O", 0.0076, 0.1692, 0.1595], ["Ba", 0.2191, 0.6297, 0.8454], ["O", 0.1626, 0.0383, 0.4516], ["O", 0.2993, 0.5007, 0.4949], ["O", 0.6039, 0.6382, 0.6346], ["O", 0.6364, 0.875, 0.2522], ["Y", 0.9783, 0.4158, 0.7602], ["Y", 0.4095, 0.9976, 0.1658], ["Y", 0.275, 0.8919, 0.5077], ["O", 0.1221, 0.7958, 0.4666], ["O", 0.2486, 0.1548, 0.7598], ["O", 0.4964, 0.2894, 0.8061], ["O", 0.3885, 0.7397, 0.5043], ["O", 0.3852, 0.5352, 0.7161], ["Ba", 0.7054, 0.3476, 0.6084], ["Y", 0.4787, 0.4529, 0.8513], ["Ba", 0.264, 0.3712, 0.6751], ["Ba", 0.0492, 0.6749, 0.2557], ["Y", 0.4732, 0.5682, 0.543], ["O", 0.667, 0.5935, 0.1739], ["O", 0.8525, 0.762, 0.3206], ["O", 0.2254, 0.6061, 0.1379], ["O", 0.9047, 0.7583, 0.7515], ["O", 0.3615, 0.4012, 0.9823], ["O", 0.8282, 0.4855, 0.6964], ["O", 0.6038, 0.8778, 0.486], ["O", 0.7821, 0.0497, 0.2984], ["Ba", 0.5416, 0.8628, 0.9444], ["Ba", 0.7299, 0.6384, 0.7924], ["Ba", 0.6742, 0.1779, 0.8584], ["Y", 0.0199, 0.8394, 0.6374], ["O", 0.2097, 0.3245, 0.3227], ["O", 0.2961, 0.9735, 0.0216], ["O", 0.8815, 0.8971, 0.5173], ["O", 0.4121, 0.8093, 0.1819], ["O", 0.3882, 0.2072, 0.4496], ["O", 0.0802, 0.116, 0.9376], ["Ba", 0.3418, 0.1857, 0.9367], ["Ba", 0.4586, 0.5933, 0.1089], ["O", 0.0559, 0.3051, 0.648], ["Ba", 0.8079, 0.4941, 0.0595], ["Y", 0.1398, 0.0414, 0.095], ["Y", 0.8415, 0.2036, 0.2266], ["Y", 0.9484, 0.2266, 0.9831], ["O", 0.2735, 0.1276, 0.1698], ["O", 0.6256, 0.8391, 0.762], ["O", 0.8974, 0.2307, 0.816], ["O", 0.7398, 0.3494, 0.2246]]}, "run_times": ["r²SCAN and HSE06 on the channel's crystal in our DFT code (8 atoms): 28 s on 16 vCPUs (AMD EPYC).", "melt, quench and vibrations of the glass with PET-MAD, 6 runs (90 atoms): 1,698 to 1,797 s each on 4 vCPUs (AMD EPYC).", "r²SCAN relaxation of the glass in our DFT code, 6 runs (90 atoms): 256 to 792 s each on 16 vCPUs (AMD EPYC, Intel Xeon).", "levels of the glass in our DFT code, once with HSE06 and twice with dielectric-dependent PBE0, 6 runs (90 atoms): 210 to 489 s each on 16 vCPUs (AMD EPYC).", "melt and quench of the insulator on the channel with PET-MAD, 10 runs (226 atoms): 480 to 1,167 s each on 16 vCPUs (AMD EPYC, Intel Xeon).", "r²SCAN relaxation of the stack in our DFT code, 10 runs (226 atoms): 223 to 738 s each on 16 vCPUs (AMD EPYC, Intel Xeon)."]}